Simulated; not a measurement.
{"formula": "DyCrO3", "space_group": "Pnma", "property": "magnetic ordering temperature, exchange couplings and magnons", "method": {"name": "r²SCAN linear response, with a classical Monte Carlo", "program": "Our DFT code and UppASD 6.0.2"}, "notes": ["The spins are turned slightly, with all the electrons free to relax, and the energy is mapped on E = −Σ J e·e over pairs of unit vectors, so a positive J favours parallel spins.", "The magnons are from linear spin-wave theory without anisotropy.", "The response leaves out the U with which the crystal was relaxed.", "The Curie–Weiss temperature is much rougher than an ordering temperature, and can have the wrong sign where couplings compete.", "A coupling's neighbours are the number of such pairs that an atom of its first site has, on average.", "With the same couplings, quantum spins S would have mean-field and Curie–Weiss temperatures (S + 1)/S times as large as these classical ones.", "The remaining notes are on the crystal's structure and ground state.", "Dy is calculated as trivalent, with its 4f electrons held in the core, so their moment and levels are left out. Its PAW file is pslibrary's, regenerated with an added f projector that was set by agreement with VASP.", "In our tests on oxides, the gap in r²SCAN with a U missed measured ones by 0.5 eV on average, and was about as often too wide as too narrow.", "r²SCAN+U can choose the wrong magnetic order, or give one to a crystal that really has none."], "caution": "The crystal's structure or ground state is in some doubt; see the notes after the results.", "structure": {"cell": {"a": 5.53, "b": 7.538, "c": 5.234}, "sites": [["Dy", "4c", 0.068, 0.25, 0.4815], ["Cr", "4a", 0, 0, 0], ["O", "4c", 0.4645, 0.25, 0.6069], ["O", "8d", 0.1983, 0.5546, 0.6935]], "relaxed_in": "r²SCAN+U (U = 1 eV on Cr)", "starting_structure": "a measured one from the Crystallography Open Database"}, "values": {"neel_temperature_without_4f_moments_K": 93, "mean_field_temperature_without_4f_moments_K": 130, "curie_weiss_temperature_without_4f_moments_K": -139, "model_keeps_the_order": true, "magnon_bandwidth_meV": 24, "fastest_magnon_speed_km_per_s": 8.1, "mean_spins_with_what_they_induce_μB": {"Cr": 2.93}, "chief_couplings": [{"pair": "Cr–Cr", "distance_Å": 3.77, "neighbours": 2, "spins": "opposed", "J_meV": -4.84}, {"pair": "Cr–Cr", "distance_Å": 3.81, "neighbours": 4, "spins": "opposed", "J_meV": -6.23}, {"pair": "Cr–Cr", "distance_Å": 5.36, "neighbours": 4, "spins": "parallel", "J_meV": -0.19}, {"pair": "Cr–Cr", "distance_Å": 5.36, "neighbours": 4, "spins": "parallel", "J_meV": -0.09}, {"pair": "Cr–Cr", "distance_Å": 5.53, "neighbours": 2, "spins": "parallel", "J_meV": -0.38}]}, "measured": ["The measured magnetic order of its Cr atoms is antiferromagnetic, in a G-type pattern, at low temperature (quoted by McDannald et al., Physical Review B, 2016).", "The measured Néel temperature of its Cr atoms is 145 K, from the magnetisation, on a powder (McDannald et al., Physical Review B, 2016).", "A real order can be non-collinear, or repeat over a longer distance than any of the few arrangements that are calculated."], "ground_state": {"method": "r²SCAN+U", "program": "our DFT code", "energy_above_hull_meV_per_atom": 0, "magnetic_order_without_4f_moments": "antiferromagnetic"}, "notes_on_the_results": {"notes": ["In this calculation it is an insulator. The 4f spins of Dy are left out, since those electrons are held in the core. So these results are for the other spins alone. In the real crystal the 4f spins couple to those, which can change the order, its temperature and its magnons, most where the other spins' own couplings are weak.", "All of one atom's couplings add up to: Cr +33.5 meV. In such a sum each counts as positive where it favours this order. The model fades them out between 7 and 14 Å, and each sum is of the faded ones, though the chief couplings are given whole. In the model, parallel spins lie 35 meV per spin above this order, with the structure held.", "In the model this order is stable against every small turn, so no spiral, canting or other order lies lower.", "The response is on a k-mesh of 96 points, with a smearing of 0.05 eV.", "For Cr, Mn, Fe and Ni, r²SCAN's couplings are usually too strong (judging by Alaei et al., arXiv:2504.15764). Classical spins order too low, which partly hides that in the temperature.", "The remaining notes are on the crystal's structure and ground state.", "Learned potentials relaxed some other structures of this formula and put them higher, and DFT didn't calculate them, so one may still be lower."]}, "run_times": {"this_property": ["Our DFT code, r²SCAN single point (20 atoms, 72 k-points, spin-polarised, light settings): 8 s on 16 vCPUs (AMD EPYC).", "Our DFT code, r²SCAN single point with exchange couplings (20 atoms, 96 k-points, spin-polarised): 3.6 min on 16 vCPUs (Intel Xeon).", "UppASD, classical Heisenberg Monte Carlo temperature scan with the model's ground state and spin waves (4 spins and 412 couplings per cell, supercells of some thousands of spins): 98 s on 2 vCPUs (AMD EPYC).", "Together these used 63 vCPU-minutes."]}}